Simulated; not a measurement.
{"step": "CH3N(C)CHCH2N(CH2)CH2* → CH3N(C)CHCH2* + CH2NCH2*", "face": "CoAl(110)", "about": "Part of a network of reactions for the thermal atomic layer deposition of CoAl on itself. The slab was cut from the crystal at rev-vdW-DF2's lattice (a = 2.839 Å), and is 6.2 Å thick, with its lowest 50% of atoms held and Al and Co outermost. It's the face that NiAl and RhAl have lowest in rev-vdW-DF2, and its surface energy is 5% above that of CoAl's own lowest, (210), at the middle of the film's range of chemical potentials. In rev-vdW-DF2's tests of this slab with Cl, CO and an adatom, a finer k-mesh than the energies' moved an energy of adsorption by up to 0.02 eV (0.8%), a wider cell (where the site was the same) by 0.006 eV (0.3%), and more held layers by 0.04 eV (1.9%), where the percentages are of those energies' mean size. The clean slab has no moment in rev-vdW-DF2, but r²SCAN+rVV10 has a magnetic state that is 41 meV an atom lower, which isn't used.", "method": "Plane-wave PAW DFT in our DFT code. rev-vdW-DF2 made the structures and vibrations, from starts that learned potentials proposed, and r²SCAN+rVV10, optB88-vdW and RPBE are single points on those structures. optB88-vdW is close kin to rev-vdW-DF2, so their agreement shows little, and RPBE has no dispersion, so it binds large fragments too weakly. A star marks what is adsorbed. Each fragment is alone in its cell on a clean face, where a film that grows is crowded and rough. Energies are electronic, with no zero-point energy unless they say so. The slab is Al32Co32, with its lowest 32 atoms held, in a cell of 0.91 nm² by 25 Å, with a dipole correction. Its k-mesh is 2×2 shifted for structures and 3×3 shifted for energies, which are extrapolated from a Gaussian smearing of 0.2 eV. Each energy had a search for lower electronic states. rev-vdW-DF2's also tested for a magnet, and the other methods have spin only where it found one. Wavenumbers are with the slab held still, so by the reduced mass the stretch of a bond to one of its atoms is too low, by up to about half where that atom is much the lighter. Reactants and products are each at their lowest found, and apart, from runs that aren't among those timed here. Atoms count as bonded within 1.22 times the sum of their covalent radii plus 0.1 Å, and hollows of different stacking aren't told apart.", "search": "The learned potential PET-MAD began 18 scans and 40 guesses with the bonds half made, and refined the lowest, which it also tried at 24 other places. Another learned potential climbed from 32 copies of the lowest tops. DFT tried 2 of the lowest paths, and a lower one may exist. Moves between sites and conformers are taken to be faster than the step. One calculator jumped between all these structures, which is the likely cause of any warning on its trajectory's energy.", "known_errors": ["Against 15 barriers of small molecules on Ru, Rh, Ir and NiAl, derived from measurements (three are those of functionals that match molecular beams, one of them RPBE), the mean absolute error was 0.41 eV (46% of the mean size) in rev-vdW-DF2, 0.50 (55%) in r²SCAN+rVV10, 0.35 (39%) in optB88-vdW and 0.16 (18%) in RPBE. On average rev-vdW-DF2 put the 7 from the gas 0.56 eV (77%) too low, the 5 splittings on the surface 0.29 eV (31%) too low and the 3 recombinations 0.28 eV (22%) too high. In rev-vdW-DF2, 29 differences between them of over 0.2 eV (0.87 on average) were 58% off, and 86% had the right sign. So rev-vdW-DF2 missed our pass mark (0.2 eV and 25%, with differences under 50% off and 85% right in sign). RPBE met it. Trends between faces are barely tested. No measured case had a halogen, a precursor or a large ligand, or was on Mo or a silicide.", "A random 162 steps were searched again on PET-MAD alone, about three times as hard and from another seed. In rev-vdW-DF2 its top was over 0.1 eV lower (about 14% of a typical barrier) in 24, and that much higher in 11. Only 10 of the lower ones were converged saddles that lead to the products, and those were at most 0.5 eV lower.", "As a test of the program alone, VASP made r²SCAN+rVV10 single points on the same structures for 1099 steps of smaller fragments without spin. Its barriers differed from our DFT code's by a mean 0.004 eV (0.6% of their mean size), and by at most 0.03."], "outcome": "The top is a saddle that was converged on DFT's forces, with a negative curvature along its mode. DFT relaxations from its two sides gave the structures before and after it. Those could stop at 0.05 eV/Å, so either may be a shelf and no true minimum.", "top_above_the_reactants_eV": {"rev-vdW-DF2": 0.94, "r²SCAN+rVV10": 1.1, "optB88-vdW": 0.85, "RPBE": 0.83, "range": "0.27 eV, 29% of their mean size (0.25 eV without RPBE)"}, "reaction_energy_eV": {"rev-vdW-DF2": -0.56, "r²SCAN+rVV10": -0.51, "optB88-vdW": -0.64, "RPBE": -1.03, "range": "0.52 eV, 76% of their mean size (0.13 eV without RPBE)", "signs": "agree"}, "rates": {"about": "By transition-state theory, at kT/h over the highest in free energy of the top and the two sides, with no tunnelling, diffusion or count of equivalent paths. Where two fragments meet, a constant is per site, and is to be multiplied by both coverages. The adsorbate's atoms vibrate harmonically on a rigid slab, with imaginary modes and those under 50 cm⁻¹ raised to that, which understates the entropy of what is loosely bound.", "°C": [200, 300, 400], "forward": {"rev-vdW-DF2_zero_point_change_to_the_top_eV": -0.07, "rev-vdW-DF2_prefactor_over_the_top_at_300_°C_per_s": "2.2e+13", "log10_rate_constant_per_s": {"rev-vdW-DF2": [4.0, 5.7, 6.9], "r²SCAN+rVV10": [2.3, 4.3, 5.7], "optB88-vdW": [5.0, 6.5, 7.6], "RPBE": [5.1, 6.6, 7.7], "range": [2.8, 2.3, 2.0], "range_without_RPBE": [2.7, 2.2, 1.9]}}, "backward": {"rev-vdW-DF2_zero_point_change_to_the_top_eV": -0.03, "rev-vdW-DF2_prefactor_over_the_top_at_300_°C_per_s": "7.7e+11", "log10_rate_constant_per_s": {"rev-vdW-DF2": [-3.8, -1.0, 0.9], "r²SCAN+rVV10": [-5.0, -2.1, 0.0], "optB88-vdW": [-3.7, -1.0, 0.9], "RPBE": [-7.6, -4.2, -1.8], "range": [3.9, 3.2, 2.7], "range_without_RPBE": [1.3, 1.1, 0.9]}}}, "in_rev-vdW-DF2": {"apart": {"CH3N(C)CHCH2N(CH2)CH2*": "C to 2 Al and 2 Co; C to 1 Co (×3); N to 1 Al", "CH2NCH2*": "C to 1 Co (×2); N to 1 Al and 1 Co", "CH3N(C)CHCH2*": "C to 2 Al and 2 Co"}, "along_the_path": {"before": {"eV_against_the_top_on_the_structures_mesh": -0.24, "parting_C9–N12_Å": 1.51, "bonded": "C to 1 Al and 2 Co; N to 1 Al; C to 1 Co; C to 1 Al and 1 Co"}, "top": {"eV_against_the_top_on_the_structures_mesh": 0.0, "parting_C9–N12_Å": 1.87, "bonded": "C to 1 Al and 2 Co; N to 1 Al; C to 1 Co (×2)"}, "after": {"eV_against_the_top_on_the_structures_mesh": -1.23, "parting_C9–N12_Å": 3.57, "bonded": "C to 2 Al and 2 Co; N to 1 Al and 1 Co; C to 1 Co (×2)"}}, "at_the_top": {"bonds_to_the_slab_Å": {"C1–Co(s)": [1.83, 1.91], "C1–Al(s)": [2.25], "N12–Al(s)": [1.97], "C13–Co(s)": [1.99], "C16–Co(s)": [2.05]}, "own_bonds_Å": {"C1–N2": 1.37, "N2–C3": 1.48, "N2–C7": 1.38, "C7–C9": 1.41, "C9–N12": 1.87, "N12–C13": 1.46, "N12–C16": 1.46}, "bader_charge_e": -1.47, "bader_charges_e": {"C1": -0.34, "N2": -1.13, "C3": 0.3, "C7": 0.36, "C9": 0.08, "N12": -1.09, "C13": 0.1, "C16": 0.08}, "work_function_eV": {"clean": 5.0, "with_it": 3.69}, "d_band_centre_of_the_bonded_atoms_when_clean_eV": -0.72, "largest_move_of_a_slab_atom_Å": 0.19, "wavenumbers_cm-1": "450i 73 90 115 122 142 221 238 250 260 322 388 403 434 470 487 541 577 630 635 676 705 795 839 943 951 1032 1069 1075 1086 1109 1117 1129 1162 1202 1232 1301 1371 1397 1401 1420 1433 1435 1468 2891 2906 2919 2937 2945 2963 3013 3053 3064 3092", "structure_Å": "C1 0.00 0.00 1.19; N2 -0.19 0.12 2.54; C3 -0.80 -1.03 3.25; H4 -0.44 -1.06 4.28; H5 -1.90 -0.93 3.23; H6 -0.54 -1.95 2.71; C7 0.00 1.25 3.32; H8 -0.48 1.18 4.29; C9 0.60 2.47 2.93; H10 0.72 3.17 3.76; H11 1.46 2.42 2.25; N12 -0.46 3.48 1.76; C13 -1.86 3.07 1.80; H14 -1.94 2.08 2.27; H15 -2.47 3.76 2.41; C16 -0.27 4.92 1.86; H17 0.74 5.13 2.24; H18 -1.00 5.39 2.55; Al(s) -1.57 0.94 -0.12; Co(s) 0.93 0.80 -0.17; Co(s) -0.57 -1.30 -0.08; Al(s) 0.24 3.14 -0.05; Co(s) -2.38 3.22 -0.12; Co(s) -0.66 5.55 -0.06"}}, "run_times": ["a search for a fragment's poses with the learned potential PET-MAD (82 atoms): 488 s on 16 vCPUs (AMD EPYC).", "a search for a step's saddles with the learned potential PET-MAD (82 atoms): 631 s on 16 vCPUs (Intel Xeon).", "rev-vdW-DF2 search for a saddle and its ends in our DFT code, with the learned potential PET-MAD choosing the steps (82 atoms): 553 s on 16 vCPUs (Intel Xeon).", "rev-vdW-DF2 relaxation of a slab in our DFT code (64 atoms): 17 s on 16 vCPUs (AMD EPYC).", "rev-vdW-DF2 single point on a slab in our DFT code, with a search for lower electronic states, 3 runs (64 to 82 atoms): 11 to 678 s each on 16 vCPUs (AMD EPYC).", "r²SCAN+rVV10 single point on a slab in our DFT code, with a search for lower electronic states, 2 runs (64 to 82 atoms): 66 to 125 s each on 16 vCPUs (AMD EPYC).", "optB88-vdW single point on a slab in our DFT code, with a search for lower electronic states, 2 runs (64 to 82 atoms): 23 to 36 s each on 16 vCPUs (AMD EPYC).", "RPBE single point on a slab in our DFT code, with a search for lower electronic states, 2 runs (64 to 82 atoms): 18 to 51 s each on 16 vCPUs (AMD EPYC, Intel Xeon).", "searches for saddles and their ends with a learned potential, and not DFT (82 atoms): 25 s on one shared H100.", "rev-vdW-DF2 force constants of an adsorbate by finite differences in our DFT code, 3 runs (82 atoms): 375 to 989 s each on 16 vCPUs (AMD EPYC, Intel Xeon)."]}